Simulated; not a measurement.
{"formula": "ZrTi3Ge2", "space_group": "I4mm", "property": "relaxed structure and formation energy", "method": {"name": "r²SCAN", "program": "dft", "known_error": "On alloys and other crystals with few anions or none in our tests, it missed measured formation enthalpies by 0.05 eV per atom and volumes by 1.5% on average. Its competing phases and elements may have used one too. Put on one zero, their energies agreed within 0.13 meV per atom in nine of ten, but about one magnetic run in fifty ended in another state."}, "notes": ["A learned potential took the relaxation's first steps, and DFT finished it. No distortion of lower symmetry was looked for, except any that an order of spins or orbitals brings, so the crystal may be unstable against one.", "The hull is built from a list of measured and predicted phases of these elements, in the same method. Most of those were relaxed by a learned potential and then loosely by DFT, which in a few left the potential's cell as it was.", "In our tests the cohesive energies of 22 transition metals missed by 0.4 eV per atom on average, and a compound carries its elements' errors in proportion.", "The states at the Fermi level are averaged over about 0.1 eV.", "A label such as Ti1 counts that element's sites, in the structure's order.", "The formation energy is relative to ω-Zr (lower in r²SCAN than its usual form), ω-Ti (lower in r²SCAN than its usual form) and diamond Ge.", "Our list of phases has no other structure of this formula, so none was compared.", "r²SCAN can give a metal moments that are too large, or that the real one lacks, and can choose the wrong order."], "structure": {"cell": {"a": 3.784, "c": 14.553}, "sites": [["Zr", "2a", 0, 0, 0], ["Ti", "2a", 0, 0, 0.3554], ["Ti", "4b", 0, 0.5, 0.1812], ["Ge", "2a", 0, 0, 0.5453], ["Ge", "2a", 0, 0, 0.8134]], "relaxed_in": "r²SCAN", "before_relaxation": {"source": "a calculated one, made by putting other elements into a structure from the Materials Project or the Crystallography Open Database and relaxing it with the learned potential PET-OMat", "space_group": "I4mm", "cell": {"a": 3.751, "c": 14.759}, "sites": [["Zr", "2a", 0, 0, 0], ["Ti", "2a", 0, 0, 0.3605], ["Ti", "4b", 0, 0.5, 0.1834], ["Ge", "2a", 0, 0, 0.5486], ["Ge", "2a", 0, 0, 0.8157]]}}, "values": {"formation_energy_eV_per_atom": -0.717, "energy_above_hull_meV_per_atom": 34, "cohesive_energy_eV_per_atom": 5.3, "band_gap_eV": 0.0, "states_at_fermi_level_per_eV_per_atom": 0.55, "unenhanced_sommerfeld_coefficient_mJ_per_K2_per_mol_of_atoms": 1.3, "density_g_per_cm3": 6.06, "volume_Å3_per_atom": 17.37, "magnetic_order": "antiferromagnetic", "kind_of_order_is_decided_in_this_method": true, "net_moment_μB_per_formula_unit": 0.0, "dimensions_of_bonding": 3, "is_polar": true, "nearest_neighbours_Å": {"Ti–Ti": 2.68, "Ti–Ge": 2.7, "Zr–Ge": 2.72}, "neighbours": {"Zr": "5 Ge (1 at 2.72 and 4 at 2.76 Å) and 8 Ti (4 at 3.25 and 4 at 3.40 Å)", "Ti1": "5 Ge (4 at 2.74 and 1 at 2.76 Å), 4 Ti at 3.16 Å and 4 Zr at 3.40 Å", "Ti2": "6 Ti (4 at 2.68 and 2 at 3.16 Å), 4 Ge (2 at 2.70 and 2 at 2.74 Å) and 2 Zr at 3.25 Å [distorted cuboctahedron]", "Ge1": "5 Ti (4 at 2.74 and 1 at 2.76 Å) and 4 Zr at 2.76 Å", "Ge2": "8 Ti (4 at 2.70 and 4 at 2.74 Å) and 1 Zr at 2.72 Å"}, "shortest_distances_of_other_pairs_Å": {"Zr–Zr": 3.78, "Ge–Ge": 3.78}, "lowest_mixture_of_other_formulas": [{"formula": "Ti2Ge", "space_group": "P-62m", "share_of_atoms": 0.5, "formation_energy_eV_per_atom": -0.67, "structure_is_from": "Alexandria"}, {"formula": "ZrTiGe", "space_group": "P4/nmm", "share_of_atoms": 0.5, "formation_energy_eV_per_atom": -0.831, "structure_is_from": "our own calculations"}], "energy_above_that_mixture_meV_per_atom": 34}, "run_times": {"relaxation_and_ground_state": ["r²SCAN single point, 10 runs: from 5 s (6 atoms, 400 k-points, light settings) to 3.1 min (12 atoms, 588 k-points, spin-polarised) on 4 vCPUs, summing to 6.9 min.", "r²SCAN single point, 5 runs (spin-polarised): from 8 s (12 atoms, 196 k-points, light settings) to 1.9 min (24 atoms, 294 k-points) on 16 vCPUs (AMD EPYC), summing to 4.9 min.", "r²SCAN single point (24 atoms, 144 k-points, spin-polarised, light settings): 5 s on one H100 GPU.", "r²SCAN relaxation, 3 runs (spin-polarised): from 12 s (6 atoms, 400 k-points, 5 steps) to 82 s (24 atoms, 100 k-points, 6 steps) on 16 vCPUs (AMD EPYC), summing to 2.9 min.", "r²SCAN relaxation, 2 runs (spin-polarised): 29 s (12 atoms, 196 k-points, 5 steps) and 34 s (6 atoms, 972 k-points, 4 steps) on 4 vCPUs (AMD EPYC).", "r²SCAN single point, 2 runs (spin-polarised, light settings): 82 s (12 atoms, 196 k-points) and 2.6 min (6 atoms, 400 k-points) on 4 vCPUs.", "r²SCAN single point with band energies (12 atoms, 588 k-points, bands at 123 k-points, spin-polarised): 48 s on 16 vCPUs (AMD EPYC).", "Together these used 3.1 vCPU-hours and 5 s of an H100."]}}